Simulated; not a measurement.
{"formula": "BiGa2AlS6", "space_group": "C2/c", "property": "orbital make-up of the electronic states", "method": {"name": "r²SCAN, with Löwdin's projections of the states", "program": "our DFT code", "known_error": "In our tests on 61 crystals, our DFT code and VASP agreed within 0.05 eV on a centre and 1 point on a share nine times in ten, but another choice of orbitals often changes a share by 10 to 60% of itself, and typically moves a centre by 0.1 eV, or by 0.3 for an early metal's d and 0.7 for a metal's p."}, "notes": ["Our DFT code projects the states on free atoms' orbitals, made orthogonal by Löwdin's method, and our own script averages over energy, so counts and shares are approximate.", "A shell's centre is the mean energy of the middle 80% of its filled states, over all its element's atoms, and its marks are the means around their 10% and 90% points. Its count includes its share of the bonds, so a formally empty shell has one too.", "Energies are from the valence-band top, and states are counted down to −17 eV. A shell may have gaps between its marks, so its centre is a mean and needn't be a level. Weight in a distant band can pull a mark far out, and the centre too.", "The shares of the highest filled and the lowest empty state are means over any states that are degenerate with them. Those within 0.3 eV can differ, since a flatter band nearby can outweigh that state.", "The rest of the states lies in shells that aren't named, such as most elements' outer s, or in no orbital, as between the atoms.", "These states are calculated without spin–orbit coupling, which would split Bi 6p.", "The remaining notes are on the crystal's structure and ground state.", "Without spin–orbit coupling, the gap in r²SCAN of a compound of Pb, Bi or Po can be far wider than the real one, as it is in PbTe and Bi₂Te₃.", "With spin–orbit coupling a gap in r²SCAN is usually too narrow, so it needn't be nearer the real one than the gap without."], "structure": {"cell": {"a": 12.524, "b": 11.605, "c": 6.916, "beta": 111.25}, "sites": [["Bi", "4e", 0, 0.1234, 0.25], ["Ga", "8f", 0.174, 0.4332, 0.2008], ["Al", "4e", 0, 0.7997, 0.25], ["S", "8f", 0.118, 0.0722, 0.668], ["S", "8f", 0.1269, 0.2529, 0.059], ["S", "8f", 0.1342, 0.4145, 0.492]], "relaxed_in": "r²SCAN", "starting_structure": "a calculated one from the Alexandria database"}, "values": {"filled_shells": {"Bi 6s": {"electrons_per_atom": 2.0, "centre_eV": -9.87, "lower_mark_eV": -13.5, "upper_mark_eV": -2.6}, "Bi 6p": {"electrons_per_atom": 2.0, "centre_eV": null, "lower_mark_eV": null, "upper_mark_eV": -1.9}, "Ga 4s": {"electrons_per_atom": 1.0, "centre_eV": -7.54, "lower_mark_eV": -13.1, "upper_mark_eV": -3.9}, "Ga 4p": {"electrons_per_atom": 1.6, "centre_eV": null, "lower_mark_eV": null, "upper_mark_eV": -1.7}, "Al 3p": {"electrons_per_atom": 1.6, "centre_eV": null, "lower_mark_eV": null, "upper_mark_eV": -2.0}, "S 3p": {"electrons_per_atom": 4.7, "centre_eV": -2.35, "lower_mark_eV": -5.3, "upper_mark_eV": -0.5}}, "shares_within_0.3_eV_of_the_valence_band_top_percent": {"S 3p": 92, "Bi 6s": 3, "Ga 4p": 1, "Bi 6p": 1, "the rest": 3}, "shares_within_0.3_eV_of_the_conduction_band_bottom_percent": {"Bi 6p": 52, "S 3p": 19, "Al 3p": 7, "Ga 4s": 6, "Ga 4p": 1, "the rest": 15}, "shares_of_the_highest_filled_state_percent": {"S 3p": 94, "Bi 6s": 3, "the rest": 2}, "shares_of_the_lowest_empty_state_percent": {"Bi 6p": 46, "S 3p": 17, "Ga 4s": 11, "Al 3p": 9, "the rest": 16}}, "ground_state": {"method": "r²SCAN", "program": "our DFT code", "energy_above_hull_meV_per_atom": 107, "magnetic_order": "none"}, "notes_on_the_results": {"notes": ["Part of Bi 6p lies far down, among the s bands, which pull its lower mark down to −11.1 eV, and can pull its centre too, which comes out at −4.10 eV, so neither is given as a value.", "Part of Ga 4p lies far down, among the s bands, which pull its lower mark down to −12.7 eV, and can pull its centre too, which comes out at −5.94 eV, so neither is given as a value.", "Part of Al 3p lies far down, among the s bands, which pull its lower mark down to −13.3 eV, and can pull its centre too, which comes out at −6.92 eV, so neither is given as a value."]}, "run_times": {"this_property": ["Our DFT code, r²SCAN single point with density of states (20 atoms, 36 k-points, 441-point k-mesh for the density of states): 47 s on 16 vCPUs (AMD EPYC)."]}}